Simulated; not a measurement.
{"formula": "Fe2MoSi", "space_group": "P4/mmm", "property": "Bader charges", "method": {"name": "r²SCAN, with Bader's analysis of the density", "program": "our DFT code", "known_error": "In our tests on over 100 crystals, our DFT code's and VASP's mean charges of an element differed by 0.01 e in the median, and by about 0.3 e at most, in perchlorates, where our DFT code's match a calculation with all the electrons."}, "notes": ["A Bader charge is not an oxidation state: in a salt it's usually smaller, and in an alloy it also counts how the atoms share the space.", "Our own script averages the atoms' charges, and gives any maximum of the density on a bond between two like atoms of a non-metal or metalloid to those atoms.", "Electrons between the atoms, as in an electride, count as an atom's unless the density has a maximum there.", "The remaining notes are on the crystal's structure and ground state.", "r²SCAN puts the magnetic metals Cr, Fe and Co too low in energy beside many of their compounds, so one that has been made can seem unstable, most of all where that element is among its competing phases.", "r²SCAN can give a metal moments that are too large, or that the real one lacks, and can choose the wrong order."], "values": {"mean_charges_e": {"Fe": -0.08, "Mo": 0.3, "Si": -0.14}, "mean_basin_volumes_Å3": {"Fe": 11.2, "Mo": 14.5, "Si": 12.9}}, "structure": {"cell": {"a": 2.96, "c": 5.685}, "sites": [["Fe", "2g", 0, 0, 0.2694], ["Mo", "1c", 0.5, 0.5, 0], ["Si", "1d", 0.5, 0.5, 0.5]], "relaxed_in": "r²SCAN", "starting_structure": "a calculated one from the Alexandria database"}, "ground_state": {"method": "r²SCAN", "program": "our DFT code", "energy_above_hull_meV_per_atom": 198, "magnetic_order": "antiferromagnetic"}, "run_times": {"this_property": ["Our DFT code, r²SCAN single point with Bader charges (8 atoms, 864 k-points, spin-polarised): 51 s on 4 vCPUs (Intel Xeon)."]}}